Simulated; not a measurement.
{"series": "Wet etching of Si(OSiH₃)(GeH₃)₂–GeH₃, with 3 further water molecules", "what_changes": "the etchant", "about": "These values are gathered from the members' own records, and the series may have further members that aren't given here. A pair of members is compared in the methods that have both. The methods disagree on it if two put it in opposite orders, each by more than any stated margin, and it's otherwise too close to tell if one is within that margin. Signs are counted likewise. A percentage is null where the mean size is within the margin. Agreement between methods doesn't show that they're right.", "quantities": [{"quantity": "the free-energy barrier at 25 °C, in kJ/mol, as the largest rise from the separate reactants, their complex or an intermediate", "methods_and_checks": ["Each cluster is a free molecule, whose name gives the bond that breaks after a dash, or as atoms 1 and 2 of its SMILES, and one step's rate isn't a film's etch rate. The functionals' values are def2-TZVPD single points by PySCF 2.15.1, in SMD water unless another continuum is named, on B3LYP-D4's structures, which a learned potential proposed, and with B3LYP-D4's vibrations. Any CCSD(T) is Psi4 1.11's DLPNO, with MP2's correction to the basis limit and ωB97M-V's solvation. The separate reactants are the cluster alone, and the etchant with its waters, each at 1 mol/L but for water, which is pure. Every method's barrier is along the path whose top is the lowest found by ωB97M-V, though it may start from a minimum beside that path, and every method's highest free energy is on that same path, which needn't be the lowest by the other methods. These calculations missed their check against measurements. ωB97M-V's barriers are 13 kJ/mol (17%) off on average for molecules in water, and order 49 of 53 clearly different pairs rightly, but its differences are about as far off as the measured ones are large. Against films' etch rates it's 27 kJ/mol (30%) off for Si, Ge and their compounds, and 44 (54%) too low for metals' oxides. It orders only 24 of 35 clear pairs of films rightly, and wrongly makes nitride faster than silica in dilute HF, and Ge slower than Si in H₂O₂.", {"for": ["OH⁻"], "about": "Water's own path also runs in such a bath, so a barrier above water's doesn't mean that this etchant slows the step."}, {"for": ["H₂O₂, as an oxidant", "HO₂⁻, as an oxidant", "peracetic acid, as an oxidant"], "about": "In our oxidations by peroxides, ωB97M-V is on average 14 kJ/mol (about 12% of the barrier) above CCSD(T) at 100 highest saddles whose O–O is over 1.7 Å, by up to 49, but on average level with it at 292 shorter ones. So a barrier with a long O–O is probably too high, and its choice between two mechanisms with unlike O–O lengths is unreliable."}, {"for": ["H₂O₂, as an oxidant", "HO₂⁻, as an oxidant", "peracetic acid, as an oxidant"], "about": "The products' complex is the lowest oxidised form that was found, which may lie further steps beyond the last saddle."}], "members": [{"member": "water", "note": "Direct.", "ωB97M-V": 86.2, "PBE0-D3(BJ)": 84.4, "r²SCAN-D4": 78.8, "LC-ωPBE-D3(BJ)": 94.0, "ωB97M-V in C-PCM": 97.1}, {"member": "OH⁻", "note": "Associative. Its record lists a doubt.", "ωB97M-V": 34.5, "PBE0-D3(BJ)": 38.6, "r²SCAN-D4": 34.0, "LC-ωPBE-D3(BJ)": 38.4, "ωB97M-V in C-PCM": 44.8}, {"member": "HF", "note": "Associative.", "ωB97M-V": 75.6, "PBE0-D3(BJ)": 86.3, "r²SCAN-D4": 80.7, "LC-ωPBE-D3(BJ)": 95.7, "ωB97M-V in C-PCM": 92.0}, {"member": "F⁻", "note": "Associative.", "ωB97M-V": 64.5, "PBE0-D3(BJ)": 73.9, "r²SCAN-D4": 64.9, "LC-ωPBE-D3(BJ)": 81.0, "ωB97M-V in C-PCM": 59.0}, {"member": "HF₂⁻", "note": "Associative. Its record lists a doubt.", "ωB97M-V": 65.3, "PBE0-D3(BJ)": 79.2, "r²SCAN-D4": 68.5, "LC-ωPBE-D3(BJ)": 95.4, "ωB97M-V in C-PCM": 67.4}, {"member": "H₂O₂, as an oxidant", "note": "Oxidation in several steps.", "ωB97M-V": 103.6, "PBE0-D3(BJ)": 88.2, "r²SCAN-D4": 71.4, "LC-ωPBE-D3(BJ)": 121.9, "ωB97M-V in C-PCM": 108.2}, {"member": "HO₂⁻, as an oxidant", "note": "Oxidation in several steps. Its record lists a doubt.", "ωB97M-V": 37.8, "PBE0-D3(BJ)": 41.5, "r²SCAN-D4": 37.3, "LC-ωPBE-D3(BJ)": 57.5, "ωB97M-V in C-PCM": 49.2}, {"member": "peracetic acid, as an oxidant", "note": "Oxidation in one step.", "ωB97M-V": 98.7, "PBE0-D3(BJ)": 89.9, "r²SCAN-D4": 59.5, "LC-ωPBE-D3(BJ)": 117.8, "ωB97M-V in C-PCM": 115.6}], "agreement": {"margin": 4.0, "all methods": {"on_each_member's_sign": {"agree": 8, "disagree": 0}, "on_each_pair's_order": {"agree": 15, "disagree": 7, "too_close_to_tell": 6}}, "PBE0-D3(BJ) against ωB97M-V": {"on_each_member's_sign": {"agree": 8, "disagree": 0}, "on_each_pair's_order": {"agree": 21, "disagree": 0, "too_close_to_tell": 7}, "mean_difference": 1.98, "mean_absolute_difference_as_percent_of_the_mean_size": 12.0, "mean_absolute_difference_in_changes_between_members_as_percent_of_their_mean_size": 39.0}, "r²SCAN-D4 against ωB97M-V": {"on_each_member's_sign": {"agree": 8, "disagree": 0}, "on_each_pair's_order": {"agree": 18, "disagree": 6, "too_close_to_tell": 4}, "mean_difference": -8.89, "mean_absolute_difference_as_percent_of_the_mean_size": 15.6, "mean_absolute_difference_in_changes_between_members_as_percent_of_their_mean_size": 59.1}, "LC-ωPBE-D3(BJ) against ωB97M-V": {"on_each_member's_sign": {"agree": 8, "disagree": 0}, "on_each_pair's_order": {"agree": 23, "disagree": 0, "too_close_to_tell": 5}, "mean_difference": 16.9, "mean_absolute_difference_as_percent_of_the_mean_size": 23.9, "mean_absolute_difference_in_changes_between_members_as_percent_of_their_mean_size": 29.6}, "ωB97M-V in C-PCM against ωB97M-V": {"on_each_member's_sign": {"agree": 8, "disagree": 0}, "on_each_pair's_order": {"agree": 25, "disagree": 1, "too_close_to_tell": 2}, "mean_difference": 8.39, "mean_absolute_difference_as_percent_of_the_mean_size": 13.8, "mean_absolute_difference_in_changes_between_members_as_percent_of_their_mean_size": 28.9}}}, {"quantity": "the path's highest free energy above the separate reactants at 25 °C, in kJ/mol", "methods_and_checks": ["Each cluster is a free molecule, whose name gives the bond that breaks after a dash, or as atoms 1 and 2 of its SMILES, and one step's rate isn't a film's etch rate. The functionals' values are def2-TZVPD single points by PySCF 2.15.1, in SMD water unless another continuum is named, on B3LYP-D4's structures, which a learned potential proposed, and with B3LYP-D4's vibrations. Any CCSD(T) is Psi4 1.11's DLPNO, with MP2's correction to the basis limit and ωB97M-V's solvation. The separate reactants are the cluster alone, and the etchant with its waters, each at 1 mol/L but for water, which is pure. Every method's barrier is along the path whose top is the lowest found by ωB97M-V, though it may start from a minimum beside that path, and every method's highest free energy is on that same path, which needn't be the lowest by the other methods. These calculations missed their check against measurements. ωB97M-V's barriers are 13 kJ/mol (17%) off on average for molecules in water, and order 49 of 53 clearly different pairs rightly, but its differences are about as far off as the measured ones are large. Against films' etch rates it's 27 kJ/mol (30%) off for Si, Ge and their compounds, and 44 (54%) too low for metals' oxides. It orders only 24 of 35 clear pairs of films rightly, and wrongly makes nitride faster than silica in dilute HF, and Ge slower than Si in H₂O₂.", {"for": ["OH⁻"], "about": "Water's own path also runs in such a bath, so a barrier above water's doesn't mean that this etchant slows the step."}, {"for": ["H₂O₂, as an oxidant", "HO₂⁻, as an oxidant", "peracetic acid, as an oxidant"], "about": "In our oxidations by peroxides, ωB97M-V is on average 14 kJ/mol (about 12% of the barrier) above CCSD(T) at 100 highest saddles whose O–O is over 1.7 Å, by up to 49, but on average level with it at 292 shorter ones. So a barrier with a long O–O is probably too high, and its choice between two mechanisms with unlike O–O lengths is unreliable."}, {"for": ["H₂O₂, as an oxidant", "HO₂⁻, as an oxidant", "peracetic acid, as an oxidant"], "about": "The products' complex is the lowest oxidised form that was found, which may lie further steps beyond the last saddle."}], "members": [{"member": "water", "ωB97M-V": 86.2, "PBE0-D3(BJ)": 84.4, "r²SCAN-D4": 78.8, "LC-ωPBE-D3(BJ)": 94.0, "ωB97M-V in C-PCM": 97.1}, {"member": "OH⁻", "ωB97M-V": 34.5, "PBE0-D3(BJ)": 38.6, "r²SCAN-D4": 34.0, "LC-ωPBE-D3(BJ)": 38.4, "ωB97M-V in C-PCM": 44.8}, {"member": "HF", "ωB97M-V": 75.6, "PBE0-D3(BJ)": 86.3, "r²SCAN-D4": 80.7, "LC-ωPBE-D3(BJ)": 95.7, "ωB97M-V in C-PCM": 92.0}, {"member": "F⁻", "ωB97M-V": 64.5, "PBE0-D3(BJ)": 73.9, "r²SCAN-D4": 64.9, "LC-ωPBE-D3(BJ)": 81.0, "ωB97M-V in C-PCM": 59.0}, {"member": "HF₂⁻", "ωB97M-V": 65.3, "PBE0-D3(BJ)": 79.2, "r²SCAN-D4": 68.5, "LC-ωPBE-D3(BJ)": 95.4, "ωB97M-V in C-PCM": 67.4}, {"member": "H₂O₂, as an oxidant", "ωB97M-V": 103.6, "PBE0-D3(BJ)": 88.2, "r²SCAN-D4": 71.4, "LC-ωPBE-D3(BJ)": 121.9, "ωB97M-V in C-PCM": 108.2}, {"member": "HO₂⁻, as an oxidant", "ωB97M-V": 37.8, "PBE0-D3(BJ)": 41.5, "r²SCAN-D4": 37.3, "LC-ωPBE-D3(BJ)": 57.5, "ωB97M-V in C-PCM": 49.2}, {"member": "peracetic acid, as an oxidant", "ωB97M-V": 98.7, "PBE0-D3(BJ)": 89.9, "r²SCAN-D4": 59.5, "LC-ωPBE-D3(BJ)": 117.8, "ωB97M-V in C-PCM": 115.6}], "agreement": {"margin": 4.0, "all methods": {"on_each_member's_sign": {"agree": 8, "disagree": 0}, "on_each_pair's_order": {"agree": 15, "disagree": 7, "too_close_to_tell": 6}}, "PBE0-D3(BJ) against ωB97M-V": {"on_each_member's_sign": {"agree": 8, "disagree": 0}, "on_each_pair's_order": {"agree": 21, "disagree": 0, "too_close_to_tell": 7}, "mean_difference": 1.98, "mean_absolute_difference_as_percent_of_the_mean_size": 12.0, "mean_absolute_difference_in_changes_between_members_as_percent_of_their_mean_size": 39.0}, "r²SCAN-D4 against ωB97M-V": {"on_each_member's_sign": {"agree": 8, "disagree": 0}, "on_each_pair's_order": {"agree": 18, "disagree": 6, "too_close_to_tell": 4}, "mean_difference": -8.89, "mean_absolute_difference_as_percent_of_the_mean_size": 15.6, "mean_absolute_difference_in_changes_between_members_as_percent_of_their_mean_size": 59.1}, "LC-ωPBE-D3(BJ) against ωB97M-V": {"on_each_member's_sign": {"agree": 8, "disagree": 0}, "on_each_pair's_order": {"agree": 23, "disagree": 0, "too_close_to_tell": 5}, "mean_difference": 16.9, "mean_absolute_difference_as_percent_of_the_mean_size": 23.9, "mean_absolute_difference_in_changes_between_members_as_percent_of_their_mean_size": 29.6}, "ωB97M-V in C-PCM against ωB97M-V": {"on_each_member's_sign": {"agree": 8, "disagree": 0}, "on_each_pair's_order": {"agree": 25, "disagree": 1, "too_close_to_tell": 2}, "mean_difference": 8.39, "mean_absolute_difference_as_percent_of_the_mean_size": 13.8, "mean_absolute_difference_in_changes_between_members_as_percent_of_their_mean_size": 28.9}}}, {"quantity": "the free energy of the whole reaction with the neutral reagent, between separate molecules with no explicit water at 25 °C, in kJ/mol", "methods_and_checks": ["Each cluster is a free molecule, whose name gives the bond that breaks after a dash, or as atoms 1 and 2 of its SMILES, and one step's rate isn't a film's etch rate. The functionals' values are def2-TZVPD single points by PySCF 2.15.1, in SMD water unless another continuum is named, on B3LYP-D4's structures, which a learned potential proposed, and with B3LYP-D4's vibrations. Any CCSD(T) is Psi4 1.11's DLPNO, with MP2's correction to the basis limit and ωB97M-V's solvation. The separate reactants are the cluster alone, and the etchant with its waters, each at 1 mol/L but for water, which is pure.", "Against eight measured equilibria, ωB97M-V's net reactions are 28 kJ/mol (109%) too favourable for the four in which HF replaces a borate's OH, and 6 (47%) off on average for the rest.", {"for": ["HF"], "about": "Against the NBS tables (Wagman et al., J. Phys. Chem. Ref. Data 11, Suppl. 2, 1982), ωB97M-V in SMD hydrates a lone HF 14 kJ/mol (43%) too weakly, and a water 4 kJ/mol (16%) too strongly, which by itself makes the side with HF too high."}], "members": [{"member": "water", "ωB97M-V": -85.8, "PBE0-D3(BJ)": -67.3, "r²SCAN-D4": -81.2, "LC-ωPBE-D3(BJ)": -75.3, "CCSD(T)": -79.5, "ωB97M-V in C-PCM": -90.4}, {"member": "HF", "ωB97M-V": -119.1, "PBE0-D3(BJ)": -98.7, "r²SCAN-D4": -115.8, "LC-ωPBE-D3(BJ)": -107.1, "CCSD(T)": -112.6, "ωB97M-V in C-PCM": -119.3}, {"member": "H₂O₂, as an oxidant", "ωB97M-V": -446.8, "PBE0-D3(BJ)": -424.1, "r²SCAN-D4": -435.9, "LC-ωPBE-D3(BJ)": -440.1, "CCSD(T)": -452.1, "ωB97M-V in C-PCM": -443.8}, {"member": "peracetic acid, as an oxidant", "ωB97M-V": -450.1, "PBE0-D3(BJ)": -425.1, "r²SCAN-D4": -429.7, "LC-ωPBE-D3(BJ)": -444.5, "CCSD(T)": -452.8, "ωB97M-V in C-PCM": -445.2}], "agreement": {"margin": 4.0, "all methods": {"on_each_member's_sign": {"agree": 4, "disagree": 0}, "on_each_pair's_order": {"agree": 5, "disagree": 1}}, "PBE0-D3(BJ) against ωB97M-V": {"on_each_member's_sign": {"agree": 4, "disagree": 0}, "on_each_pair's_order": {"agree": 5, "disagree": 0, "too_close_to_tell": 1}, "mean_difference": 21.6, "mean_absolute_difference_as_percent_of_the_mean_size": 7.9, "mean_absolute_difference_in_changes_between_members_as_percent_of_their_mean_size": 1.5}, "r²SCAN-D4 against ωB97M-V": {"on_each_member's_sign": {"agree": 4, "disagree": 0}, "on_each_pair's_order": {"agree": 5, "disagree": 0, "too_close_to_tell": 1}, "mean_difference": 9.8, "mean_absolute_difference_as_percent_of_the_mean_size": 3.6, "mean_absolute_difference_in_changes_between_members_as_percent_of_their_mean_size": 4.1}, "LC-ωPBE-D3(BJ) against ωB97M-V": {"on_each_member's_sign": {"agree": 4, "disagree": 0}, "on_each_pair's_order": {"agree": 5, "disagree": 0, "too_close_to_tell": 1}, "mean_difference": 8.7, "mean_absolute_difference_as_percent_of_the_mean_size": 3.2, "mean_absolute_difference_in_changes_between_members_as_percent_of_their_mean_size": 1.6}, "CCSD(T) against ωB97M-V": {"on_each_member's_sign": {"agree": 4, "disagree": 0}, "on_each_pair's_order": {"agree": 5, "disagree": 0, "too_close_to_tell": 1}, "mean_difference": 1.2, "mean_absolute_difference_as_percent_of_the_mean_size": 1.9, "mean_absolute_difference_in_changes_between_members_as_percent_of_their_mean_size": 3.1}, "ωB97M-V in C-PCM against ωB97M-V": {"on_each_member's_sign": {"agree": 4, "disagree": 0}, "on_each_pair's_order": {"agree": 5, "disagree": 0, "too_close_to_tell": 1}, "mean_difference": 0.775, "mean_absolute_difference_as_percent_of_the_mean_size": 1.2, "mean_absolute_difference_in_changes_between_members_as_percent_of_their_mean_size": 2.2}}}]}